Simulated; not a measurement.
{"formula": "Mg5Zn", "space_group": "P4/mmm", "property": "surface energy and work function", "of": {"face": "(1 0 0)", "terminations": ["Mg2Zn, with 3 Mg at 1.59 Å beneath it as cut", "3 Mg, with Mg2Zn at 1.59 Å beneath it as cut"]}, "method": {"name": "r²SCAN on a slab", "program": "dft", "known_error": "In our r²SCAN tests, work functions were 0.2 eV too low on average and up to 0.7 (37 faces of 16 crystals), and five elements' mean surface energies within 21% of measurement; compounds' are untested."}, "notes": ["The surface stress is rough: in our test on one face of a metal, it went from 0.8 to 1.9 N/m with the mesh and the thickness.", "The cut breaks 33.0 Mg–Mg (3.16 to 3.18 Å), 10.1 Mg–Zn (2.84 Å) and 2.5 Zn–Zn (3.18 Å) bonds per nm², for the two new faces together.", "The slab's two sides differ, so its energy and stress are their means, and any pair of numbers is in the order of the terminations.", "The slab is bare and stoichiometric. A learned potential (PET-OMat) chose its cut and starting positions, from which r²SCAN relaxed it, with its middle held. A reconstruction may have been missed, and no other thickness was tried."], "values": {"mean_surface_energy_J_per_m2": 0.86, "work_function_eV": [3.74, 3.62], "mean_tensile_surface_stress_averaged_over_directions_N_per_m": 0.9, "outer_atoms_move_out_from_slab_middle_A": [{"Mg": 0.02, "Zn": 0.0}, {"Mg": 0.0}]}, "structure": {"cell": {"a": 3.18, "c": 12.398}, "sites": [["Mg", "1a", 0, 0, 0], ["Mg", "2g", 0, 0, 0.3603], ["Mg", "2h", 0.5, 0.5, 0.1789], ["Zn", "1d", 0.5, 0.5, 0.5]], "relaxed_in": "r²SCAN", "starting_structure": "a calculated one from the Alexandria database", "slab": {"atoms": 30, "thickness_A": 15.9, "surface_cell": {"a": 3.18, "b": 12.4, "gamma": 90.0}}}, "ground_state": {"method": "r²SCAN", "program": "dft", "energy_above_hull_meV_per_atom": 32, "magnetic_order": "none"}, "notes_on_the_results": {"notes": ["Another cut of this face gives 0.81 J/m².", "Another cut of this face gives 0.82 J/m², as the mean of its two sides."]}, "run_times": {"this_property": ["The learned potential PET-OMat, first guess at the structure, which DFT may not use (6 atoms): 10 s on 4 vCPUs (AMD EPYC).", "The learned potential PET-OMat, screening and relaxations of candidate slabs, 3 runs (at most 112 atoms): from 19 s (1 face) to 2.9 min (14 faces) on 16 vCPUs, summing to 4.6 min.", "r²SCAN relaxation in a fixed cell, 4 runs (cell with vacuum): from 54 s (30 atoms, 36 k-points, 4 steps) to 78 s (60 atoms, 24 k-points, 4 steps) on 16 vCPUs (Intel Xeon), summing to 4.3 min.", "r²SCAN relaxation in a fixed cell, 2 runs (6 atoms, 144 k-points, cell with vacuum, 4 steps): 18 s each on 4 vCPUs (Intel Xeon).", "r²SCAN single point, 5 runs: from 31 s (12 atoms, 1,071 k-points) to 79 s (30 atoms, 85 k-points, cell with vacuum) on 16 vCPUs, summing to 4.7 min.", "r²SCAN single point, 5 runs (6 atoms): from 16 s (289 k-points, cell with vacuum) to 32 s (1,768 k-points) on 4 vCPUs (Intel Xeon), summing to 1.8 min.", "Together these used 3.8 vCPU-hours.", "These runs were for 6 cuts of its faces together."]}}